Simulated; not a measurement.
{"formula": "Sr2MnGe2O7", "space_group": "P-42_1m", "property": "lattice thermal conductivity", "of": {"temperature_K": 600}, "method": {"name": "the phonons' Boltzmann equation with three-phonon, four-phonon and isotope scattering but none by spins, and wave-like tunnelling between branches, on forces from r²SCAN+U", "program": "The DFT code, phono3py 4.13 and FourPhonon 1.3, with our own scripts for the force constants", "known_error": "In our tests near 300 K, some in PBEsol, crystals that were too anharmonic for this method or had imaginary modes came out at 0.3 to 4 times the measured value."}, "notes": ["The crystal is taken as perfectly ordered, and any mixing of its elements on one kind of site, as in a solid solution, would usually lower the conductivity, and greatly if their masses differ widely.", "The forces are those of the antiferromagnetic state that was calculated, at 0 K. Heat that the spins carry is left out, and so is their scattering of phonons. That scattering would lower the lattice's part, above all where the spins are disordered. In our test at 300 K, MnF₂, MnO and MnTe, and NiO and Fe₂O₃ with a U, came out at 0.7 to 1.4 times their measured conductivities, but Cr₂O₃ at 3.4 times.", "An element's sites are numbered in the order in which the structure lists them.", "Wavevectors q are in the reciprocal axes of the conventional cell.", "The remaining notes are on the crystal's structure and ground state.", "In our tests on oxides of divalent Mn or Ni, the gap in r²SCAN with a U was mostly too narrow, by up to 1.8 eV.", "r²SCAN+U can choose the wrong magnetic order, or give one to a crystal that really has none."], "caution": "Some of these results are doubtful; see the notes after them.", "values": {"conductivity_W_per_m_K": null}, "structure": {"cell": {"a": 8.294, "c": 5.32}, "sites": [["Sr", "4e", 0.1661, 0.6661, 0.4939], ["Mn", "2a", 0, 0, 0], ["Ge", "4e", 0.359, 0.859, 0.0565], ["O", "2c", 0, 0.5, 0.8127], ["O", "4e", 0.3614, 0.8614, 0.7327], ["O", "8f", 0.0806, 0.1843, 0.7835]], "relaxed_in": "r²SCAN+U (U = 1.7 eV on Mn)", "starting_structure": "a calculated one from the Materials Project"}, "ground_state": {"method": "r²SCAN+U", "program": "dft", "energy_above_hull_meV_per_atom": 0, "magnetic_order": "antiferromagnetic"}, "notes_on_the_results": {"notes": ["The conductivity isn't settled, since at 600 K the calculated widths of its phonons are on average 29.2% of their frequencies, counting none as over 100%, and we trust this perturbation theory only up to 8%. Without four-phonon scattering, whose calculated rates are unsure once they are so high, the mean width would be 17.4%. The fitted force constants give no imaginary phonon.", "The solution itself came to 0.74 W/(m K), as a mean over directions. That and the figures below may be far off, and count as no values. In our tests, crystals that were too anharmonic mostly came out at 0.4 to 0.9 times their measured conductivities, but CuI at 4 times. The force constants were fitted to the forces in 58 randomly displaced supercells, with Born charges found by perturbation theory with PBEsol+U, on the crystal as relaxed in that, with a U of 3.9 eV on Mn.", "By direction, the solution came to 0.80 W/(m K) in the plane of a and b, and 0.61 along c.", "The heat capacity is 2.51 MJ/(m³ K). In displacements as large as classical thermal motion's, the cubic forces are 23% of the harmonic ones. The strongest bonds set that figure, which says little of a loosely held atom. Over all the modes, most of which carry little heat, the phonons' widths are on average 29.2% of their frequencies, and would be 17.4% without four-phonon scattering. Four-phonon collisions make 42% of the scattering of those that carry the heat.", "Half of the heat is carried by phonons below 93 cm⁻¹, and nine tenths below 744, in a spectrum that reaches 863 and whose widest gap runs from 545 to 709. Half is carried by free paths of over 0.40 nm, in modes that hold 1.9% of the heat capacity. Half is carried by phonons that are faster than 2.1 km/s, and half by those that live longer than 0.22 ps. These medians follow whichever modes still carry the heat, so more scattering can raise them.", "By frequency, in steps of 100 cm⁻¹ from zero, the shares of the heat are 51, 14, 6, 10, 2, 3, 0 and 10%, with 4% above 800. By branch, counted from the lowest at each wavevector, the first 6 carry 3, 31, 8, 2, 1 and 1%, and the other 66 together 54%.", "These are the 8 modes with the largest shares of the heat on this mesh of 225 wavevectors, each with its number of equivalent wavevectors, its frequency, speed and lifetime, and their joint share: branch 2 at q = (1/5, 0, 0), ×4, 24 cm⁻¹, 2.9 km/s, 6.5 ps, 15.4%; branch 2 at q = (1/5, 0, 1/9), ×8, 30 cm⁻¹, 2.7 km/s, 3.4 ps, 11.3%; branch 3 at q = (0, 0, 1/9), ×2, 37 cm⁻¹, 5.3 km/s, 1.2 ps, 3.6%; branch 3 at q = (1/5, 0, 0), ×4, 40 cm⁻¹, 4.2 km/s, 0.54 ps, 2.6%; branch 2 at q = (1/5, 1/5, 1/9), ×8, 37 cm⁻¹, 2.7 km/s, 0.67 ps, 2.0%; branch 70 at q = (1/5, 0, 1/9), ×8, 806 cm⁻¹, 3.6 km/s, 0.30 ps, 0.9%; branch 63 at q = (1/5, 1/5, 1/9), ×8, 745 cm⁻¹, 3.3 km/s, 0.31 ps, 0.8%; branch 1 at q = (0, 0, 1/9), ×2, 16 cm⁻¹, 2.4 km/s, 1.2 ps, 0.8%. The modes nearest Γ also stand for the longer waves that the mesh misses, so their shares, and those of the lowest frequencies, depend on the mesh. The four-phonon rates are sampled at random, so the lifetime and share of a mode that is scattered mostly that way can be far off.", "It would be 23% higher without four-phonon scattering, the same with one isotope of each element, and the same by relaxation times. Tunnelling between modes gives 81% of it, or 0.59 W/(m K), which is left out of the shares of the heat above. Our own correction for the longest sound waves, which phono3py's mesh samples poorly, gives 3% of the conductivity. In grains of 100 nm, whose walls scatter every phonon, it is 0.73 W/(m K), or 99% as much. Of the heat in those grains, tunnelling aside, half is carried below 116 cm⁻¹ and nine tenths below 745, and the lowest three branches carry 40%. With the bulk crystal's tunnelling, the conductivity within such a grain is 0.79 W/(m K) along a, 0.79 along b and 0.61 along c. Tunnelling isn't calculated again for the mean values without four-phonon scattering, with one isotope of each element and in grains, but is held at 0.59 W/(m K).", "By the fitted force constants, the lowest optical mode at Γ is 59 cm⁻¹, moving the atoms mostly perpendicular to c, with 62% of its kinetic energy on Sr and 31% on O (21% on O3 and 10% on O2); and the lowest mode of the waves that double the cell, at X, is 33 cm⁻¹, with 39% of its kinetic energy on Sr, 37% on O (24% on O3) and 17% on Ge. Under 40 cm⁻¹ the fit can be off by tens of cm⁻¹, and can hide a weak instability.", "At 600 K its phonons are strongly damped. Heat then also shifts their frequencies, which is left out, and can change the value by a third or more.", "A separate calculation of its harmonic spectrum, by frozen waves, found no imaginary mode at its own wavevectors."]}, "run_times": {"this_property": ["Drawing of randomly displaced supercells: 3 s on 4 vCPUs (Intel Xeon).", "r²SCAN+U single point, 20 runs (spin-polarised): from 17 s (120 atoms, 1 k-point) to 2.7 min (120 atoms, 4 k-points) on 16 vCPUs, summing to 16 min.", "r²SCAN+U single point, 39 runs (spin-polarised): from 32 s (72 atoms, 3 k-points) to 5.2 min (120 atoms, 4 k-points) on 4 vCPUs, summing to 59 min.", "r²SCAN+U single point, 3 runs (spin-polarised): from 3 s to 4 s (both of those: 120 atoms, 2 k-points) on one H100 GPU, summing to 11 s.", "PBEsol+U single point (24 atoms, 24 k-points, spin-polarised): 33 s on 4 vCPUs (Intel Xeon Platinum 8488C).", "PBEsol+U single point (24 atoms, 175 k-points, spin-polarised): 17 s on 16 vCPUs (AMD EPYC).", "PBEsol+U relaxation (24 atoms, 24 k-points, spin-polarised, 6 steps): 27 s on 4 vCPUs (AMD EPYC 9R45).", "PBEsol+U single point with band energies (24 atoms, 175 k-points, bands at 43 k-points, spin-polarised): 25 s on 16 vCPUs (AMD EPYC).", "PBEsol+U single point with band energies (24 atoms, 175 k-points, bands at 6 k-points, spin-polarised): 93 s on 4 vCPUs (Intel Xeon 6975P-C).", "PBEsol+U DFPT permittivity and Born charges with their ground state (24 atoms, 54 k-points, 96-point k-mesh for the field's response in a reduced basis, spin-polarised): 4.5 min on 16 vCPUs (AMD EPYC).", "phono3py and FourPhonon, phonon Boltzmann transport with three-phonon scattering and randomly sampled four-phonon processes, after a fit of force constants to given forces (24 atoms, 225 three-phonon q-points): 5.5 min on 16 vCPUs (AMD EPYC).", "Together these used 11 vCPU-hours and 11 s of an H100."]}}